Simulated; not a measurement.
{"formula": "Ni3TeO6", "space_group": "R3", "property": "sound speeds, the Debye temperature, and rough estimates of the thermal conductivity", "method": {"name": "Christoffel's equation for sound, starting from the crystal as relaxed in revTPSS", "program": "VASP 6.6.1", "in_general": "The elastic constants, from strained cells in the ground state's own method, give the speeds and the Debye temperature. Cahill's model gives the conductivity of a glass, and Slack's formula a rough one for the crystal, with no scattering calculated and the anharmonicity guessed from Poisson's ratio. In our test on 51 measured crystals, with r²SCAN's elastic constants, Slack's was typically off by a factor of 2.6, either way. The ground state's own program gives the stresses. Our own scripts fit the elastic constants to them, and apply the published formulas."}, "values": {"longitudinal_sound_speed_of_a_polycrystal_in_km/s": null, "shear_sound_speed_of_a_polycrystal_in_km/s": null, "Debye_mean_of_the_sound_speeds_in_km/s": null, "highest_sound_speed_in_any_direction_in_km/s": null, "lowest_sound_speed_in_any_direction_in_km/s": null, "acoustic_impedance_of_a_polycrystal_in_MRayl": null, "Debye_temperature_from_the_elastic_constants_in_K": null, "least_lattice_thermal_conductivity_at_300_K_by_Cahill's_model_in_W/(m_K)": null, "lattice_thermal_conductivity_at_300_K_by_Slack's_formula_in_W/(m_K)": null}, "structure": {"cell": {"a": 5.107, "c": 13.805}, "sites": [["Ni", "3a", 0, 0, 0], ["Ni", "3a", 0, 0, 0.2003], ["Ni", "3a", 0, 0, 0.4951], ["Te", "3a", 0, 0, 0.6937], ["O", "9b", 0.0293, 0.6808, 0.7627], ["O", "9b", 0.0344, 0.3681, 0.2664]], "relaxed_in": "revTPSS", "starting_structure": "a measured one from the Crystallography Open Database"}, "notes_on_the_results": {"notes": ["Sound, from the elastic constants by VASP's revTPSS: not settled. A strained cell lies 0.7 meV per atom lower than it would if its stress were linear in the strain, so the stresses give no reliable elastic constants. That can happen where a strain lets an open shell's orbitals or spins settle into another state, or where the crystal is near an instability."]}, "run_times": {"this_calculation": ["The learned potential PET-OMat, finite-difference Hessian to precondition DFT's relaxation, 5 runs (10 atoms): 10 to 14 s each on 4 vCPUs (AMD EPYC), summing to 60 s.", "VASP, revTPSS relaxation in a fixed cell for the elastic constants, 4 runs (10 atoms, 8×8×8 k-mesh, spin-polarised): from 21 min (3 steps) to 51 min (7 steps) on 32 vCPUs, summing to 2.0 h.", "VASP, revTPSS relaxation in a fixed cell for the elastic constants (10 atoms, 8×8×8 k-mesh, spin-polarised, 2 steps): 11 min on 16 vCPUs (AMD EPYC).", "Together these used 67 vCPU-hours."]}}